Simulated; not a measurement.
{"formula": "Gd3Co11B4", "space_group": "P6/mmm", "property": "relaxed structure and formation energy", "method": {"name": "r²SCAN", "program": "dft", "known_error": "On magnetic metals in our tests, it missed measured formation enthalpies by 0.08 eV per atom and volumes by 2% on average. Its competing phases and elements may have used any of our builds. Put on one zero, their energies agreed within 0.13 meV per atom in nine of ten, but about one magnetic run in fifty ended in another state."}, "notes": ["A learned potential took the relaxation's first steps, and DFT finished it. No distortion of lower symmetry was looked for, except any that an order of spins or orbitals brings, so the crystal may be unstable against one.", "The hull is built from a list of measured and predicted phases of these elements, in the same method. Most of those were relaxed by a learned potential and then loosely by DFT, which in a few left the potential's cell as it was.", "In our tests the cohesive energies of 22 transition metals missed by 0.4 eV per atom on average, and a compound carries its elements' errors in proportion.", "The states at the Fermi level are averaged over about 0.1 eV.", "A label such as Gd1 counts that element's sites, in the structure's order.", "Our list of phases has no other structure of this formula, so none was compared.", "r²SCAN puts the magnetic metals Cr, Fe and Co too low in energy beside many of their compounds, so one that has been made can seem unstable, most of all where that element is among its competing phases. In our tests, the formation energies of CoSb, Co₂P, Zr₂Co, HfCo₂, FeGe, FeSi and Cr₃Si lay about 0.1 to 0.2 eV per atom above measured ones, but those of Pt's alloys with Cr or Fe (CrPt₃, FePt, FePt₃ and Fe₃Pt) lay about as far below.", "r²SCAN can give a metal moments that are too large, or that the real one lacks, and can choose the wrong order."], "caution": "Some of these results are doubtful; see the notes after them.", "values": {"formation_energy_eV_per_atom": -0.263, "energy_above_hull_meV_per_atom": 35, "cohesive_energy_eV_per_atom": 5.2, "band_gap_eV": 0.0, "states_at_fermi_level_per_eV_per_atom": 0.6, "unenhanced_sommerfeld_coefficient_mJ_per_K2_per_mol_of_atoms": 1.42, "density_g_per_cm3": 9.01, "volume_Å3_per_atom": 11.92, "magnetic_order": "ferrimagnetic", "kind_of_order_is_decided_in_this_method": false, "net_moment_μB_per_formula_unit": 10.71, "dimensions_of_bonding": 3, "is_polar": false, "nearest_neighbours_Å": {"Co–B": 2.04, "Co–Co": 2.42, "Gd–Co": 2.89}, "neighbours": {"Gd1": "18 Co (6 at 2.92 and 12 at 3.18 Å) and 2 Gd at 3.33 Å", "Gd2": "12 Co (6 at 2.89 and 6 at 2.95 Å), 6 B at 2.92 Å and 2 Gd at 3.02 and 3.33 Å", "Co1": "9 Co (6 at 2.42 and 3 at 2.92 Å) and 3 Gd at 2.92 Å", "Co2": "4 B at 2.04 Å, 4 Co at 2.53 Å and 4 Gd at 2.95 Å [2 more Co at 2.90 Å]", "Co3": "2 B at 2.08 Å (89° apart), 6 Co (2 at 2.42 and 4 at 2.53 Å) and 4 Gd (2 at 2.89 and 2 at 3.18 Å) [1 more Co at 2.90 Å]", "B": "6 Co (3 at 2.04 and 3 at 2.08 Å) and 3 Gd at 2.92 Å [BCo₆Gd₃ tricapped trigonal prism]"}, "lowest_mixture_of_other_formulas": [{"formula": "GdCo2B2", "space_group": "I4/mmm", "share_of_atoms": 0.556, "formation_energy_eV_per_atom": -0.484, "structure_is_from": "the Materials Project"}, {"formula": "Gd2Co17", "space_group": "R-3m", "share_of_atoms": 0.384, "formation_energy_eV_per_atom": -0.062}, {"formula": "GdCo3", "space_group": "R-3m", "share_of_atoms": 0.061, "formation_energy_eV_per_atom": -0.082, "structure_is_by_analogy": true}], "energy_above_that_mixture_meV_per_atom": 35}, "measured": ["Measured: saturation moment per atom 0.633 μB."], "structure": {"cell": {"a": 5.059, "c": 9.677}, "sites": [["Gd", "1a", 0, 0, 0], ["Gd", "2e", 0, 0, 0.3442], ["Co", "2c", "1/3", "2/3", 0], ["Co", "3g", 0.5, 0, 0.5], ["Co", "6i", 0.5, 0, 0.2], ["B", "4h", "1/3", "2/3", 0.3524]], "relaxed_in": "r²SCAN", "before_relaxation": {"source": "a calculated one from the Materials Project", "space_group": "P6/mmm", "cell": {"a": 5.06, "c": 9.686}, "sites": [["Gd", "1a", 0, 0, 0], ["Gd", "2e", 0, 0, 0.3445], ["Co", "2c", "1/3", "2/3", 0], ["Co", "3g", 0.5, 0, 0.5], ["Co", "6i", 0.5, 0, 0.2004], ["B", "4h", "1/3", "2/3", 0.3523]]}}, "notes_on_the_results": {"notes": ["The formation energy is relative to ferromagnetic hcp Gd, ferromagnetic fcc Co (lower in r²SCAN than its usual form) and α-rhombohedral B.", "The relaxed crystal is itself among the listed phases, one from the Materials Project, and the Materials Project or the COD lists a sample in its space group.", "The magnetic order is undecided, since the lowest states are too close to rank with confidence."]}, "run_times": {"relaxation_and_ground_state": ["r²SCAN single point, 7 runs (18 atoms, spin-polarised): from 21 s (75 k-points) to 83 s (256 k-points, light settings) on 4 vCPUs (AMD EPYC), summing to 4.9 min.", "r²SCAN single point, 62 runs (spin-polarised): from 15 s (36 atoms, 128 k-points, light settings) to 3.7 min (18 atoms, 256 k-points, light settings) on 16 vCPUs (AMD EPYC), summing to 56 min.", "r²SCAN relaxation, 5 runs (spin-polarised): from 13 s (18 atoms, 256 k-points, 5 steps) to 56 s (36 atoms, 128 k-points, 6 steps) on 16 vCPUs (AMD EPYC), summing to 2.7 min.", "r²SCAN single point, 6 runs (18 atoms, 256 k-points, spin-polarised, light settings): 85 s to 3.5 min each on 4 vCPUs (AMD EPYC), summing to 14 min.", "r²SCAN single point, 5 runs (spin-polarised): from 47 s (18 atoms, 500 k-points) to 91 s (36 atoms, 128 k-points, light settings) on 16 vCPUs, summing to 5.7 min.", "r²SCAN single point with band energies (18 atoms, 600 k-points, bands at 108 k-points, spin-polarised): 37 s on 16 vCPUs (AMD EPYC).", "Together these used 18 vCPU-hours."]}}